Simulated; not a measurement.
{"material": "amorphous Sn₅₇Ga₃₄Ge₉ oxide", "family": "amorphous oxide semiconductors", "design": {"base": "Sn", "second": "Ga", "second_percent": 34, "third": "Ge", "third_percent": 9, "fourth": null, "fourth_percent": 0}, "nominal_atomic_percent": {"Ga": 12.01, "Ge": 3.18, "O": 64.66, "Sn": 20.14}, "method": "One cell of this glass, which learned potentials quenched from the melt and DFT then relaxed. One cell's values scatter about the glass's. Springs kept the hot anions from pairing. So fast a quench leaves more disorder than a real glass has, and the composition may really crystallise or unmix. VASP then calculated the cells in r²SCAN+rVV10 at one k-point, without spin. A cell counts as relaxed if no force is over 0.15 eV/Å. A learned potential proposes how the ions follow a strain or a field, and directions in which it slides are pinned. That can leave one cell's modulus a fifth too high. The moduli are Voigt's averages, an upper bound. Neighbours are counted within 1.32 times the cation's usual distance to its three nearest anions, and their means are over the cations. The mean bond length averages each kind of bond's median. The formation energy is from the elements' crystals and molecules, whose runs had their own cutoff and k-meshes, with no correction. The electrons' responses are plain r²SCAN's. ε∞ is from our DFT code, by perturbation theory on a 3×3×3 mesh, with the cells as VASP had relaxed them. The ions' part of κ is VASP's, with Born charges from a finite field at one k-point. The spectrum is VASP's, of independent electrons on a 3×3×3 mesh, with the empty bands raised by HSE06's shift. Tauc's line is fitted where α is 30,000 to 200,000 per cm, and no gap is given where it ends well below the cells' lowest transitions. The index is at 633 nm, from our DFT code's ε∞, with that spectrum's dispersion.", "check_against_measurements": {"summary": "Against measurements on dense films and bulk glasses of oxides and oxynitrides, this method's mean error, and its root-mean-square error in a change, were: density 1% low and 5% (45 cases); Young's modulus 18% low and 21% (29 cases); index 1% high and 3% (34 cases); dielectric constant κ 3% low and 37% (76 cases); Tauc gap 13% low and 23% (31 cases, and 1 with no value). Over amorphous materials of all sorts, they were 1% high and 2% for 50 bond lengths, and 1% high and 13% for 53 coordination numbers. No formation energy or thermal conductivity was compared. Those cases had ε∞ from VASP's finite field at one k-point, so the index and κ with our DFT code's ε∞ haven't been compared with measurements.", "properties": {"density": {"bar": "met", "least_change_taken_as_resolved": "12%"}, "Young's modulus": {"bar": "missed, with an error in a change of 21% (23% among films), against a bar of 11% and 64% for predicting no change", "least_change_taken_as_resolved": "26%"}, "refractive index": {"bar": "missed, with an error in a change of 4.1% among films, against a bar of 3.5% and 19% for predicting no change", "least_change_taken_as_resolved": "7%"}, "dielectric constant κ": {"bar": "missed, with an error in a change of 37% (45% among films), against a bar of 15% and 90% for predicting no change", "least_change_taken_as_resolved": "57%"}, "mean bond length": {"bar": "missed, with an error in a change of 2.7% among films, against a bar of 2% and 22% for predicting no change", "least_change_taken_as_resolved": "4%"}, "mean coordination number": {"bar": "missed, with an error in a change of 13% (15% among films), against a bar of 10% and 69% for predicting no change", "least_change_taken_as_resolved": "17%"}}}, "atoms_in_the_cell": {"Ga": 12, "Ge": 3, "O": 64, "Sn": 20}, "density_g_per_cm3": 6.059, "youngs_modulus_gpa": 117.689, "mean_coordination": 5.543, "mean_bond_length_angstrom": 2.004, "formation_energy_ev_per_atom": -1.8, "static_dielectric_constant": 15.091, "refractive_index": 2.063, "bulk_modulus_gpa": 114.187, "shear_modulus_gpa": 44.303, "electronic_dielectric_constant": 4.071, "hse06_gap_between_levels_at_gamma_ev": 2.433, "failures": [], "structure_from_the_learned_potential": {"cubic_cell_side_angstrom": 10.704, "positions_angstrom": {"Ga": [[5.572, 4.36, 8.787], [7.706, 2.933, 3.059], [8.655, 7.988, 5.707], [3.156, 6.038, 0.0], [9.443, 9.527, 2.895], [0.857, 8.764, 6.743], [10.052, 0.812, 5.418], [4.216, 8.445, 2.048], [10.676, 5.987, 6.821], [6.694, 9.769, 7.697], [1.953, 9.798, 3.637], [8.909, 3.885, 5.296]], "Ge": [[9.836, 0.564, 8.401], [0.237, 7.013, 3.612], [2.552, 0.691, 5.886]], "O": [[6.82, 1.392, 0.177], [6.243, 1.947, 3.849], [5.08, 4.287, 3.451], [3.381, 5.165, 1.686], [6.936, 7.466, 4.992], [10.626, 7.658, 5.383], [2.093, 10.481, 1.876], [4.223, 6.391, 5.52], [0.097, 0.347, 3.627], [1.494, 2.094, 0.651], [7.743, 10.286, 2.436], [8.842, 6.164, 6.35], [5.56, 9.799, 4.087], [1.631, 2.798, 8.04], [3.852, 7.149, 9.224], [9.996, 1.942, 9.671], [1.709, 5.213, 9.968], [4.899, 4.904, 10.423], [9.036, 7.68, 3.452], [10.616, 4.444, 5.388], [6.969, 3.618, 1.466], [2.819, 7.737, 0.972], [6.259, 5.819, 7.992], [10.499, 9.928, 9.391], [1.069, 1.697, 5.65], [8.747, 2.078, 4.549], [2.591, 10.017, 10.065], [3.949, 2.159, 10.108], [1.789, 6.439, 4.187], [10.133, 4.618, 8.088], [0.023, 7.559, 7.912], [7.559, 3.579, 9.151], [2.581, 8.184, 7.292], [10.206, 10.176, 1.206], [9.777, 4.184, 0.199], [3.503, 2.386, 6.11], [0.639, 8.593, 2.837], [7.624, 3.787, 6.57], [10.57, 5.795, 2.401], [9.433, 1.794, 7.054], [1.769, 5.456, 6.78], [8.679, 6.42, 9.583], [4.86, 9.974, 1.189], [6.701, 0.49, 6.376], [8.012, 4.631, 3.832], [8.022, 0.387, 8.65], [8.829, 9.916, 4.871], [3.369, 8.578, 3.675], [10.547, 10.358, 6.934], [3.876, 4.408, 7.962], [7.599, 6.317, 1.393], [10.589, 7.632, 0.071], [7.897, 8.782, 10.545], [5.157, 8.809, 6.96], [3.212, 0.335, 7.54], [1.814, 9.815, 5.475], [9.117, 2.213, 1.898], [3.265, 0.704, 4.244], [5.208, 7.038, 2.974], [8.137, 8.616, 7.457], [5.582, 9.949, 9.224], [5.583, 2.558, 8.061], [4.137, 2.162, 2.015], [2.648, 3.806, 4.232]], "Sn": [[1.172, 9.033, 0.601], [9.46, 6.08, 0.772], [3.472, 5.632, 3.651], [7.42, 2.034, 7.515], [3.456, 6.286, 7.432], [6.775, 10.199, 0.459], [0.164, 1.258, 1.817], [9.302, 8.301, 9.188], [4.989, 8.208, 5.029], [4.246, 2.465, 4.053], [8.301, 2.706, 0.092], [7.287, 6.474, 3.287], [0.55, 3.688, 9.548], [1.613, 3.601, 5.992], [7.108, 0.198, 4.361], [3.311, 0.839, 0.674], [3.809, 9.192, 8.578], [3.613, 2.315, 8.183], [8.144, 5.265, 8.022], [4.974, 3.878, 1.368]]}}, "structure_relaxed_by_dft": {"cubic_cell_side_angstrom": 10.686, "positions_angstrom": {"Ga": [[5.577, 4.335, 8.786], [7.686, 2.93, 3.056], [8.635, 7.973, 5.671], [3.145, 6.044, 0.002], [9.438, 9.5, 2.893], [0.86, 8.742, 6.738], [10.041, 0.82, 5.416], [4.188, 8.435, 2.034], [10.668, 5.981, 6.793], [6.695, 9.752, 7.69], [1.927, 9.789, 3.627], [8.898, 3.898, 5.291]], "Ge": [[9.845, 0.563, 8.402], [0.229, 6.984, 3.608], [2.559, 0.683, 5.874]], "O": [[6.808, 1.398, 0.181], [6.229, 1.948, 3.859], [5.08, 4.287, 3.443], [3.348, 5.144, 1.681], [6.894, 7.461, 4.981], [10.614, 7.633, 5.387], [2.096, 10.442, 1.855], [4.215, 6.381, 5.506], [0.124, 0.361, 3.626], [1.505, 2.093, 0.662], [7.725, 10.256, 2.428], [8.815, 6.134, 6.306], [5.541, 9.8, 4.088], [1.63, 2.787, 8.03], [3.866, 7.146, 9.219], [9.989, 1.931, 9.675], [1.703, 5.216, 9.932], [4.9, 4.916, 10.408], [9.005, 7.643, 3.473], [10.615, 4.442, 5.352], [6.95, 3.623, 1.457], [2.784, 7.737, 0.956], [6.225, 5.814, 7.96], [10.521, 9.888, 9.387], [1.076, 1.699, 5.652], [8.733, 2.07, 4.549], [2.597, 10.013, 10.031], [3.941, 2.174, 10.104], [1.786, 6.428, 4.176], [10.107, 4.602, 8.058], [0.027, 7.532, 7.915], [7.549, 3.583, 9.137], [2.581, 8.159, 7.288], [10.179, 10.19, 1.2], [9.762, 4.175, 0.2], [3.528, 2.369, 6.097], [0.607, 8.576, 2.833], [7.592, 3.776, 6.55], [10.543, 5.763, 2.395], [9.428, 1.805, 7.056], [1.784, 5.45, 6.778], [8.646, 6.398, 9.562], [4.851, 9.972, 1.191], [6.713, 0.482, 6.36], [7.994, 4.629, 3.824], [8.025, 0.377, 8.647], [8.828, 9.894, 4.854], [3.352, 8.563, 3.675], [10.526, 10.337, 6.934], [3.874, 4.384, 7.949], [7.574, 6.323, 1.39], [10.554, 7.616, 0.086], [7.898, 8.774, 10.531], [5.15, 8.803, 6.951], [3.212, 0.326, 7.534], [1.808, 9.796, 5.471], [9.092, 2.211, 1.904], [3.245, 0.706, 4.217], [5.187, 7.023, 2.94], [8.132, 8.59, 7.438], [5.581, 9.936, 9.22], [5.584, 2.518, 8.067], [4.133, 2.153, 2.023], [2.656, 3.807, 4.238]], "Sn": [[1.146, 9.048, 0.556], [9.432, 6.064, 0.772], [3.468, 5.628, 3.639], [7.42, 2.026, 7.502], [3.484, 6.267, 7.425], [6.761, 10.185, 0.45], [0.162, 1.279, 1.825], [9.284, 8.276, 9.174], [4.961, 8.208, 5.023], [4.243, 2.464, 4.055], [8.285, 2.709, 0.098], [7.249, 6.451, 3.285], [0.544, 3.693, 9.52], [1.62, 3.603, 5.988], [7.105, 0.2, 4.341], [3.313, 0.838, 0.679], [3.809, 9.175, 8.566], [3.613, 2.305, 8.173], [8.116, 5.267, 7.991], [4.952, 3.867, 1.356]]}}, "run_times": ["r²SCAN response to a field in our DFT code, 4 runs (99 atoms): 26 to 32 s each on one H100."]}